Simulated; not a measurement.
{"formula": "DyFeO3", "space_group": "Pnma", "property": "relaxed structure and ground state", "method": {"name": "r²SCAN+U (U = 2.5 eV on Fe)", "program": "our DFT code", "in_general": "The crystal is relaxed with density functional theory in our DFT code, a plane-wave PAW code, using r²SCAN+U, with spin. That is r²SCAN, a meta-GGA functional, with Dudarev's U of 1.4 eV on Ti, 1 eV on V, 1 eV on Cr, 1.7 eV on Mn, 2.5 eV on Fe, 2.3 eV on Co, 2.4 eV on Ni, 2.7 eV on Mo and 3 eV on W. DFT starts from a learned potential's guess (PET-MAD or PET-OMat) where that lies near the starting structure, and from the starting structure too where the guess goes far. A few collinear magnetic orders are tried wherever a moment survives, and the relaxation keeps the starting symmetry unless such an order, or an order of the orbitals, lowers it. All this is at 0 K, for perfectly ordered crystals, without zero-point energy, spin–orbit coupling or long-range dispersion forces. Each U acts on the metal's d orbitals, made orthogonal to its neighbours' orbitals. Shinagawa et al. fitted the values to oxides' enthalpies and cathodes' voltages (2026, arXiv:2611.35542), and we refitted V's and Fe's to measured enthalpies, since theirs act on other orbitals and are too strong on these. With a U the d electrons can settle in several states, so our DFT code searches for the lowest within the cell. Where its orbitals have less symmetry than the crystal, the atoms are free to follow. Bonding puts some charge into orbitals that are formally empty, most often under 0.4 of an electron for each orbital and spin, but up to about 0.75 in those that point at the anions around trivalent or tetravalent Mn or Ni. So a d shell's printed occupations add up to more than its ion's count, by about 0.3 for a divalent ion in an oxide, 1 for a trivalent one, 2 for a tetravalent one, and 2 to 4.5 where it is formally empty.", "caveats": ["Holding 4f in the core leaves false steps in formation energy. Beyond La's own error against measurement, our sesquioxides in plain r²SCAN are bound too weakly by 0.4 eV for each Pr, 0.25 for Nd and 0.1 for Sm, and too strongly by up to 0.1 for Tb to Er and 0.2 for Tm.", "The steps are smaller in alloys. The energy above competing phases mostly cancels these steps. A frozen 4f shell overstates the lanthanides' contraction. In our r²SCAN tests against measured cells, insulators' volumes were typically 2% too large with Pr or Nd and 1 to 2% too small with Dy to Tm, against 0.5% too large with Y, La or Lu.", "The reference energies of O₂, F₂, Cl₂ and each metal with a U, and most values of U, were fitted to measured formation enthalpies, which may have included this crystal's.", "Iron's U was chosen here to suit measured enthalpies, one measured voltage and the measured band gap of Fe₂O₃.", "Our PAW files hold the 4f electrons of Dy in the core, as those of a trivalent ion, so its 4f moments and levels are left out unless a method treats that shell by name."]}, "notes": ["Dy is calculated as trivalent, with its 4f electrons held in the core, so their moment and levels are left out. Its PAW file is pslibrary's, regenerated by Quantum ESPRESSO 7.5's atomic code with an added f projector that was set by agreement with VASP.", "Holding 4f in the core leaves false steps in formation energy. Beyond La's own error against measurement, our sesquioxides in plain r²SCAN are bound too weakly by 0.4 eV for each Pr, 0.25 for Nd and 0.1 for Sm, and too strongly by up to 0.1 for Tb to Er and 0.2 for Tm. Gd's and Lu's, with 4f in the valence, are 0.15 and 0.2 too weak on that scale. The steps are smaller in alloys. The energy above competing phases mostly cancels these steps. A frozen 4f shell overstates the lanthanides' contraction. In our r²SCAN tests against measured cells, insulators' volumes were typically 2% too large with Pr or Nd and 1 to 2% too small with Dy to Tm, against 0.5% too large with Y, La or Lu."], "structure": {"cell": {"a": 5.599, "b": 7.617, "c": 5.272}, "sites": [["Dy", "4c", 0.0696, 0.25, 0.4803], ["Fe", "4a", 0, 0, 0], ["O", "4c", 0.4597, 0.25, 0.6132], ["O", "8d", 0.1956, 0.5581, 0.6928]], "relaxed_in": "r²SCAN+U (U = 2.5 eV on Fe)", "starting_structure": "a measured one from the Crystallography Open Database", "before_relaxation": {"space_group": "Pnma", "cell": {"a": 5.596, "b": 7.629, "c": 5.301}, "sites": [["Dy", "4c", 0.0666, 0.25, 0.4828], ["Fe", "4a", 0, 0, 0], ["O", "4c", 0.4626, 0.25, 0.6081], ["O", "8d", 0.1967, 0.5557, 0.6925]]}}, "values": {"volume_Å3_per_atom": 11.24, "density_g_per_cm3": 7.87, "band_gap_eV": 2.68, "least_direct_gap_eV": 2.68, "magnetic_order_without_4f_moments": "antiferromagnetic", "net_spin_moment_without_4f_moments_μB_per_formula_unit": 0.0, "largest_atomic_spin_moment_without_4f_moments_μB": 3.93}, "measured": ["Measured at 293 K: a = 5.596 Å, b = 7.629 Å and c = 5.301 Å (Streltsov and Ishizawa, Acta Crystallographica B, 1999; COD 2003125). The relaxed volume is 0.7% smaller. In the measured cell, the relaxed fractional coordinates put every atom within 0.04 Å of its measured place."], "notes_on_the_results": {"notes": ["Relaxed DyFeO₃: space group Pnma, 20 atoms in the primitive cell, 11.24 Å³ per atom, 7.87 g/cm³", "Neighbours: Dy has 8 O at 2.23 to 2.69 Å [1 more O at 3.19 Å]. Fe has 6 O (2 at 2.00, 2 at 2.01 and 2 at 2.03 Å) [FeO₆ octahedron]. O1 has 2 Fe at 2.01 Å (143° apart) and 2 Dy at 2.23 and 2.29 Å. O2 has 2 Fe at 2.00 and 2.03 Å (144° apart) and 3 Dy (1 at 2.27, 1 at 2.48 and 1 at 2.69 Å). The shortest Dy–Fe distance is 3.07 Å, Dy–Dy 3.71 Å and Fe–Fe 3.81 Å.", "Formation energy: −2.900 eV per atom, from hcp Dy (space group P6_3/mmc), Fe's fitted energy and O₂'s fitted energy.", "Magnetism: antiferromagnetic, with no net moment. Spins are opposed in all of the Fe–Fe pairs at 3.81 Å and in all at 3.85 Å. The spins form alternating (110) layers, 2.3 Å apart. The pairs that O bridges at over 140° are Fe–O–Fe at 3.81 Å (143°) and 3.85 Å (144°), all opposed. The moments within atomic spheres, whose radii are about 0.4 of each atom's shortest bond and so grow with it, are Fe ±3.93 μB. Dy's 4f moment is left out, since its 4f electrons are held in the core.", "This is the lowest state found from 18 collinear starts. On the structure relaxed from parallel spins, rougher runs with fewer k-points give the states these energies in meV per Fe, by the share of Fe–Fe pairs that are opposed: this order (all at 3.82 Å, all at 3.86 Å and none at 5.29 Å), −202; half at 3.82 Å, all at 3.86 Å and none at 5.29 Å, −173; none at 3.82 Å, all at 3.86 Å and none at 5.29 Å, −144; all at 3.82 Å, half at 3.86 Å and none at 5.29 Å, −140; parallel, 0. With each relaxed and with the full k-points, this state lies 207 meV per Fe below parallel spins. The list leaves out further states, from −138 up.", "Occupations of the d shells' natural orbitals, out of 1 for each spin, with U = 2.5 eV on Fe: Fe, majority 1.00 × 3, 0.99 × 2 and minority 0.28, 0.27, 0.10, 0.09 × 2.", "Band gap (r²SCAN+U): 2.68 eV, direct, at the zone-boundary point k = (0, 0.5, 0.5). Here k is in the reciprocal axes of the conventional cell."]}, "run_times": {"this_calculation": ["Our DFT code, r²SCAN+U single point, 22 runs: from 10 s (20 atoms, 36 k-points, spin-polarised, light settings) to 60 s (40 atoms, 18 k-points, spin-polarised, light settings) on 4 vCPUs, summing to 12 min.", "Our DFT code, r²SCAN+U single point, 7 runs (spin-polarised): from 7 s (20 atoms, 36 k-points, light settings) to 19 s (40 atoms, 16 k-points, light settings) on 16 vCPUs, summing to 97 s.", "Our DFT code, r²SCAN+U relaxation, 3 runs (20 atoms, spin-polarised): from 9 s (36 k-points, 6 steps) to 47 s (200 k-points, 10 steps) on 16 vCPUs, summing to 69 s.", "Our DFT code, r²SCAN+U search for the lowest filling of the orbitals (20 atoms, 18 k-points, spin-polarised, light settings): 42 s on 4 vCPUs (Intel Xeon).", "Our DFT code, r²SCAN+U single point with band energies, 2 runs (20 atoms, 180 k-points, spin-polarised): 18 s (bands at 102 k-points) and 19 s (bands at 5 k-points) on 16 vCPUs (AMD EPYC).", "Together these used 1.7 vCPU-hours."]}}